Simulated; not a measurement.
{"formula": "CoO", "space_group": "F-43m", "property": "quasiparticle band gap", "method": {"name": "G₀W₀ from r²SCAN, without phonons or spin–orbit coupling, but for the values that name the coupling", "program": "VASP 6.6.1", "known_error": "In our tests on 16 magnetic insulators of 3d metals, G₀W₀ from r²SCAN missed the measured gap, mostly an optical one, by 0.35 eV on average and by 1.1 at worst, and was usually too narrow."}, "notes": ["The d orbitals of Co are filled as in the ground state, but neither r²SCAN nor G₀W₀ has a U.", "Whether the gap is direct is judged in the zone of the magnetic cell, which is 4 times as large as the crystal's primitive cell and folds its bands.", "VASP gives the quasiparticle levels, in the ground state's magnetic order, and our own scripts extrapolate them in k-points and basis and interpolate them between k-points.", "The remaining notes are on the crystal's structure and ground state.", "r²SCAN+U can choose the wrong magnetic order, or give one to a crystal that really has none."], "caution": "Some of these results are doubtful; see the notes after them.", "values": {"band_gap_eV": 1.07, "gap_type": "indirect, but nearly direct", "least_direct_gap_eV": 1.1, "numerical_error_eV": 0.09, "band_gap_with_spin_orbit_eV": 1.05, "band_gap_in_r²SCAN_eV": 0.63, "quasiparticle_weight_at_valence_top": 0.62, "quasiparticle_weight_at_conduction_bottom": 0.78}, "structure": {"cell": {"a": 4.56}, "sites": [["Co", "4a", 0, 0, 0], ["O", "4c", 0.25, 0.25, 0.25]], "relaxed_in": "r²SCAN+U (U = 2.3 eV on Co)", "starting_structure": "a calculated one from the Materials Project"}, "ground_state": {"method": "r²SCAN+U", "program": "our DFT code", "energy_above_hull_meV_per_atom": 0, "band_gap_eV": 1.47, "magnetic_order": "antiferromagnetic"}, "notes_on_the_results": {"notes": ["Other k-points, in another valley or along a flat band, lie so near an edge in energy that whether the gap is direct is too close to tell.", "By their charge within the atoms' spheres, at the nearest k-points that were calculated, the states at the top are 76% Co d and 15% O p, and those at the bottom 17% O s and 13% Co s. At the bottom, most of the charge lies between the spheres. At the k-points that were calculated, the lowest empty level with 35% or more of its charge in d orbitals lies 1.09 eV above the bottom. It has 74% in them, with most on Co. In r²SCAN that margin is 0.76 eV. In these runs r²SCAN's own gap is 0.63 eV. The electrons' permittivity ε∞, in the RPA on r²SCAN's orbitals, is 6.8 on the finest mesh. The quasiparticles' weights Z are 0.62 at the top and 0.78 at the bottom.", "Convergence: meshes of 16 and 27 k-points, with the screening and the empty bands cut off at 100 eV, put the two edge states 0.71 eV apart. Extrapolating the mesh changes that by +0.01 eV, and extrapolating the basis by +0.35 eV. These steps are numerical, and only their sum is G₀W₀'s gap. The basis's effect was found on a coarse mesh, with cutoffs of up to 400 eV, and carried to these states by a fit on their orbitals. The gap's numerical error is about ±0.09 eV, mostly from the basis.", "With spin–orbit coupling and the spins along c, the gap is 1.05 eV and the lowest empty d level lies 1.09 eV above the bottom. The shifts are those of like states in self-consistent r²SCAN+U, at the edges' k-points and others near them in energy. That run has a U of 4 eV, starts from the collinear filling of the d orbitals, and tries no other.", "The remaining notes are on the crystal's structure and ground state.", "The lowest calculated mixture of competing phases rests on the fitted energy of Co, with which that metal's compounds are usually off by 0.1 eV for each of its atoms, and seldom by over 0.3. Alloys and other metal-rich compounds of Co are left out in r²SCAN+U, and one of them might lower the mixture.", "In its magnetic order, a distortion strains the crystal by up to 0.5%, which is averaged out in the structure that is given."]}, "run_times": {"this_property": ["Our DFT code, r²SCAN+U single point with band energies (8 atoms, 432 k-points, bands at 6 k-points, spin-polarised): 26 s on 4 vCPUs (Intel Xeon)."]}}